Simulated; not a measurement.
{"formula": "CoRhPt2", "space_group": "P4mm", "property": "magnetocrystalline anisotropy and orbital moments", "method": {"name": "r²SCAN with spin–orbit coupling, in the projected form, by second variation, summed by tetrahedra", "program": "dft", "known_error": "On 20 ferromagnetic metals in our tests, given their measured structures and orders, it had the measured easy direction for 16 and the anisotropy constant within a factor of two for 10, but another order can reverse its sign. r²SCAN has no unique form for spins that can tilt. On 60 random magnets with small cells, in the DFT code but with smearing, older PAW data and coarser k-meshes, the spin–orbit part in its multicollinear form, which we trust less, differed from the projected form's by a median of 21%, and had the other sign for 6. In the projected form, second variation came within 10% of self-consistent runs for 56 of the 58 of those that had both."}, "notes": ["The anisotropy field is 2K/M, the magnetic hardness is √(K/μ₀M²), and the bound on the energy product is for a coercivity as large as that field.", "With so heavy an element, second variation can be a third off a self-consistent result.", "The anisotropy is for 0 K, and includes the dipolar energy. We haven't tested the orbital moments against measurements.", "An element's sites are numbered as they come in the structure.", "The remaining notes are on the crystal's structure and ground state.", "r²SCAN puts the magnetic metals Cr, Fe and Co too low in energy beside many of their compounds, so one that has been made can seem unstable, most of all where that element is among its competing phases.", "The magnetic orders were compared without spin–orbit coupling, which is strong on Rh, and can change which is lowest.", "r²SCAN can give a metal moments that are too large, or that the real one lacks, and can choose the wrong order."], "structure": {"cell": {"a": 2.721, "c": 7.566}, "sites": [["Co", "1a", 0, 0, 0], ["Rh", "1b", 0.5, 0.5, 0.2234], ["Pt", "1a", 0, 0, 0.4881], ["Pt", "1b", 0.5, 0.5, 0.7645]], "relaxed_in": "r²SCAN", "starting_structure": "a calculated one from the Alexandria database"}, "values": {"anisotropy_constant_MJ_per_m3": 2.45, "anisotropy_energy_meV_per_magnetic_atom": 0.86, "easy_axis": "c", "direction_is_clear_of_the_k_point_error": true, "anisotropy_field_T": 7.6, "magnetic_hardness_parameter": 2.16, "bound_on_the_energy_product_kJ_per_m3": 131, "spin_magnetisation_T": 0.81, "orbital_moments_μB": {"spins along c": {"Co": 0.073, "Rh": 0.057, "Pt1": 0.05, "Pt2": 0.078}, "spins along a": {"Co": 0.074, "Rh": 0.058, "Pt1": 0.066, "Pt2": 0.099}}}, "ground_state": {"method": "r²SCAN", "program": "dft", "energy_above_hull_meV_per_atom": 52, "magnetic_order": "ferromagnetic"}, "notes_on_the_results": {"notes": ["Spin–orbit coupling is added to the collinear state by second variation. In r²SCAN the spin moments within atomic spheres are Co 2.29, Rh 1.06, Pt1 0.32, Pt2 0.39 μB. The magnetic atoms are taken to be those of Co.", "The easy axis is c. Spins at right angles to it, along a, cost 0.86 meV per magnetic atom more, so K = 2.45 MJ/m³, to within about 0.37 from the k-points and how they are summed.", "In meV per magnetic atom, the energy along a less that along c is made of +1.14 from spin–orbit coupling in second variation with smearing, −0.23 from removing the smearing and −0.05 from the dipolar fields between the atoms (without a sample's shape). Half the change in each element's spin–orbit energy is Co −0.38, Rh −0.08, Pt +1.79. That splits what two elements cause together equally between them, and would add up to the first part if second order were exact.", "Orbital moments are means over a site's atoms, projected on orthogonalised (Löwdin) atomic orbitals, in second variation, and positive where parallel to the atom's spin.", "The dipolar part is summed over the spin density of the run without spin–orbit coupling. It leaves out each atom's field on itself, taking an atom to be all the points that lie nearest to it. With touching spheres as the atoms, it would be −0.04 meV per magnetic atom, in place of −0.05.", "In its projected form, r²SCAN sees the spin density only along the direction that is being tested, so a tilt of the spins away from that direction has no exchange field.", "The finest k-mesh has 26,460 points. The directions' energies are summed on it by tetrahedra, which have no smearing but converge more slowly with the k-mesh. The density, the spin and orbital moments and the elements' shares have a Gaussian smearing of 0.1 eV. The PAW data and the cutoff, of 627 eV, are the defaults of the DFT code."]}, "run_times": {"this_property": ["r²SCAN single point (4 atoms, 980 k-points, spin-polarised): 48 s on 4 vCPUs (Intel Xeon).", "NumPy and SciPy, dipolar sum over the spin density: 3 s on 4 vCPUs (Intel Xeon).", "r²SCAN single point with force-theorem magnetic anisotropy, continued from the converged state, 2 runs (4 atoms, 980 k-points, spin-polarised): 6.1 min (7,840-point k-mesh for the non-self-consistent bands) and 14 min (26,460-point k-mesh for the non-self-consistent bands) on 4 vCPUs (Intel Xeon).", "Together these used 83 vCPU-minutes."]}}